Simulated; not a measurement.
{"formula": "Li2SrSiS4", "space_group": "I-42m", "property": "Bader charges", "method": {"name": "r²SCAN, with Bader's analysis of the density", "program": "our DFT code", "known_error": "In our tests on over 100 crystals, our DFT code's and VASP's mean charges of an element differed by 0.01 e in the median, and by about 0.3 e at most, in perchlorates, where our DFT code's match a calculation with all the electrons."}, "notes": ["A Bader charge is not an oxidation state: in a salt it's usually smaller, and in an alloy it also counts how the atoms share the space.", "Our own script averages the atoms' charges, and gives any maximum of the density on a bond between two like atoms of a non-metal or metalloid to those atoms.", "The remaining notes are on the crystal's structure and ground state.", "The gap in r²SCAN is typically 20 to 30% too narrow, by our tests."], "structure": {"cell": {"a": 6.495, "c": 7.767}, "sites": [["Li", "4d", 0, 0.5, 0.25], ["Sr", "2a", 0, 0, 0], ["Si", "2b", 0, 0, 0.5], ["S", "8i", 0.1903, 0.1903, 0.3434]], "relaxed_in": "r²SCAN", "starting_structure": "a calculated one, made by putting other elements into a structure from the Materials Project or the Crystallography Open Database and relaxing it with the learned potential PET-OMat"}, "values": {"mean_charges_e": {"Li": 0.89, "Sr": 1.57, "Si": 2.72, "S": -1.52}, "mean_basin_volumes_Å3": {"Li": 3.8, "Sr": 19.1, "Si": 5.5, "S": 32.9}}, "ground_state": {"method": "r²SCAN", "program": "our DFT code", "energy_above_hull_meV_per_atom": 0, "magnetic_order": "none"}, "run_times": {"this_property": ["Our DFT code, r²SCAN single point with Bader charges (8 atoms, 6×6×6 k-mesh): 11 s on 4 vCPUs (Intel Xeon)."]}}